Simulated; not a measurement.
{"formula": "C26H24N2O10S2Zn", "space_group": "P-1", "property": "effective masses", "method": {"name": "r²SCAN+rVV10 without spin–orbit coupling or phonons, as the bare bands' conductivity masses, averaged over each edge's carriers at 300 K", "program": "The DFT code and BoltzTraP2 26.3.1"}, "notes": ["A carrier's mass is the harmonic mean over directions.", "The distance to the next band is the least at one k-point, among the states within 0.1 eV of the edge.", "A density-of-states mass gives the effective density of states at 300 K, and can lie under the conductivity mass where a band isn't parabolic.", "Values are capped at 50 mₑ. A heavier mass is only rough, and the interpolation's noise can make it far too light.", "Coordinates of k are in the reciprocal axes of the conventional cell.", "The remaining notes are on the crystal's structure and ground state.", "In a crystal of molecules, the gap in r²SCAN+rVV10 was typically 35 to 45% narrower than by G₀W₀ in our tests."], "caution": "Some of these results are doubtful; see the notes after them.", "structure": {"cell": {"a": 8.229, "b": 8.876, "c": 8.975, "alpha": 77.23, "beta": 86.33, "gamma": 75.01}, "sites": [["N", "2i", 0.0429, 0.0508, 0.7556], ["H", "2i", 0.1297, 0.2432, 0.3422], ["H", "2i", 0.1565, 0.4655, 0.1105], ["H", "2i", 0.177, 0.49, 0.9062], ["H", "2i", 0.2404, 0.7685, 0.8664], ["H", "2i", 0.2892, 0.5519, 0.398], ["H", "2i", 0.2879, 0.2699, 0.7679], ["H", "2i", 0.361, 0.4397, 0.0246], ["H", "2i", 0.3606, 1.0007, 0.3256], ["H", "2i", 0.377, 0.064, 0.8596], ["H", "2i", 0.4669, 0.6177, 0.7207], ["H", "2i", 0.4834, 0.2133, 0.8707], ["H", "2i", 0.4718, 0.2678, 0.5463], ["Zn", "1a", 0, 0, 0], ["C", "2i", 0.0286, 0.7345, 0.4645], ["C", "2i", 0.0585, 0.8117, 0.3115], ["C", "2i", 0.1051, 0.1861, 0.4582], ["C", "2i", 0.1193, 0.5736, 0.558], ["C", "2i", 0.1712, 0.9703, 0.6783], ["C", "2i", 0.2056, 0.0359, 0.5238], ["C", "2i", 0.2093, 0.7581, 0.2095], ["C", "2i", 0.2339, 0.4263, 0.0162], ["C", "2i", 0.2686, 0.8184, 0.7494], ["C", "2i", 0.3363, 0.9486, 0.4435], ["C", "2i", 0.3611, 0.1888, 0.8641], ["C", "2i", 0.3945, 0.7361, 0.6679], ["C", "2i", 0.4289, 0.801, 0.5144], ["O", "2i", 0.058, 0.5207, 0.6799], ["O", "2i", 0.0681, 0.2126, 0.0098], ["O", "2i", 0.2219, 0.851, 0.0835], ["O", "2i", 0.2599, 0.4932, 0.5081], ["O", "2i", 0.3193, 0.631, 0.2547], ["S", "2i", 0.247, 0.2188, 0.0359]], "relaxed_in": "r²SCAN+rVV10", "starting_structure": "a measured one from the Crystallography Open Database"}, "values": {"electron_mass_mₑ": 17, "electron_masses_by_direction_mₑ": {"along [1−10]": 6.9, "at 14° from c": 42, "at 16° from [11−1]": "over 50"}, "electron_density_of_states_mass_mₑ": 11, "effective_density_of_conduction_states_at_300_K_per_cm3": 9.5e+20, "conduction_bottom_at": "near k = (0.28, 0.36, 0.54)", "distance_to_the_next_conduction_band_eV": 0.09, "hole_mass_mₑ": 6.9, "hole_masses_by_direction_mₑ": {"at 19° from the normal to the ab plane": 3.5, "at 19° from b": 7.6, "normal to the bc plane": "over 50"}, "hole_density_of_states_mass_mₑ": 5.4, "effective_density_of_valence_states_at_300_K_per_cm3": 3.2e+20, "valence_top_at": "zone-boundary point k = (0, 0.5, 0.5)", "distance_to_the_next_valence_band_eV": 0.02}, "ground_state": {"method": "r²SCAN+rVV10", "program": "dft", "energy_above_hull_meV_per_atom": 211, "magnetic_order": "none"}, "notes_on_the_results": {"notes": ["Electrons, whose edge lies at a point near k = (0.28, 0.36, 0.54): 6.90 mₑ along [1−10], 41.6 at 14° from c and 99 at 16° from [11−1], with a harmonic mean of 16.7. Their density-of-states mass, with all bands and valleys, is 11.3 mₑ. At the edge's own wavevector, the next band lies 0.17 eV higher. Among the states within 0.1 eV of the edge, that vertical distance falls to about 0.09 eV.", "Holes, whose edge lies at the zone-boundary point k = (0, 0.5, 0.5): 3.53 mₑ at 19° from the normal to the ab plane, 7.63 at 19° from b and 55 normal to the bc plane, with a harmonic mean of 6.94. Their density-of-states mass, with all bands and valleys, is 5.44 mₑ. At the edge's own wavevector, the next band lies 0.21 eV lower. Among the states within 0.1 eV of the edge, that vertical distance falls to about 0.02 eV.", "HSE06 puts the valence top at Γ, so the holes' masses may differ from these.", "The remaining notes are on the crystal's structure and ground state.", "Its volume ends 6% smaller than in the measured structure from which it began. The calculation leaves out thermal and zero-point expansion."], "on_the_method": {"known_error": "We have no test on crystals of molecules or on bands as narrow as its electrons' and holes', whose masses depend strongly on the functional, and whose real carriers often hop as small polarons."}}, "run_times": {"this_property": ["r²SCAN+rVV10 single point with band energies, 5 runs (65 atoms, 18 k-points): from 5 s (bands at 1 k-point) to 2.0 min (bands at 320 k-points) on 16 vCPUs, summing to 4.2 min.", "BoltzTraP2, band interpolation and Boltzmann transport (65 atoms, 7 bands, 312 irreducible k-points): 4 s on 4 vCPUs (AMD EPYC).", "Together these used 67 vCPU-minutes."]}}